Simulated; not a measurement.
{"formula": "C15H14FeO4", "space_group": "Cc", "property": "electric field gradients and quadrupole couplings", "method": {"name": "r²SCAN+rVV10", "program": "dft", "known_error": "In our tests on 74 crystals, 83 quadrupole couplings of various elements lay typically 10% from the measured ones, and within 25% four times in five, though small ones can be far off."}, "notes": ["The gradients are for atoms at rest. Vzz is the tensor's principal value of largest size. A coupling is the size of eQVzz/h, for the isotope's tabulated quadrupole moment Q (Stone, IAEA, INDC(NDS)-0833, 2021). A site's number counts its element's sites in the structure's order.", "Our tests had no ²H. Where water or a CH₃, NH₃ or NH₄ group turns, a measured coupling is an average, and can be far smaller.", "The remaining notes are on the crystal's structure and ground state.", "In a crystal of molecules, the gap in r²SCAN+rVV10 was typically 35 to 45% narrower than by G₀W₀ in our tests."], "caution": "Some of these results are doubtful; see the notes after them.", "values": {"sites": {"Fe": {"Vzz_1e21_V_per_m2": 10.9, "asymmetry": 0.27}, "H1": {"Vzz_1e21_V_per_m2": 2.97, "asymmetry": 0.05, "isotope": "2H", "quadrupole_coupling_size_MHz": 0.205, "highest_NQR_line_MHz": 0.157}, "H2": {"Vzz_1e21_V_per_m2": 2.88, "asymmetry": 0.07, "isotope": "2H", "quadrupole_coupling_size_MHz": 0.199, "highest_NQR_line_MHz": 0.153}, "H3": {"Vzz_1e21_V_per_m2": 2.97, "asymmetry": 0.04, "isotope": "2H", "quadrupole_coupling_size_MHz": 0.205, "highest_NQR_line_MHz": 0.156}, "H4": {"Vzz_1e21_V_per_m2": 2.82, "asymmetry": 0.04, "isotope": "2H", "quadrupole_coupling_size_MHz": 0.195, "highest_NQR_line_MHz": 0.148}, "H5": {"Vzz_1e21_V_per_m2": 2.82, "asymmetry": 0.02, "isotope": "2H", "quadrupole_coupling_size_MHz": 0.195, "highest_NQR_line_MHz": 0.147}, "H6": {"Vzz_1e21_V_per_m2": 2.94, "asymmetry": 0.06, "isotope": "2H", "quadrupole_coupling_size_MHz": 0.203, "highest_NQR_line_MHz": 0.156}, "H7": {"Vzz_1e21_V_per_m2": 2.92, "asymmetry": 0.06, "isotope": "2H", "quadrupole_coupling_size_MHz": 0.202, "highest_NQR_line_MHz": 0.154}, "H8": {"Vzz_1e21_V_per_m2": 2.8, "asymmetry": 0.03, "isotope": "2H", "quadrupole_coupling_size_MHz": 0.194, "highest_NQR_line_MHz": 0.147}, "H9": {"Vzz_1e21_V_per_m2": 2.99, "asymmetry": 0.03, "isotope": "2H", "quadrupole_coupling_size_MHz": 0.207, "highest_NQR_line_MHz": 0.156}, "H10": {"Vzz_1e21_V_per_m2": 2.96, "asymmetry": 0.06, "isotope": "2H", "quadrupole_coupling_size_MHz": 0.205, "highest_NQR_line_MHz": 0.157}, "H11": {"Vzz_1e21_V_per_m2": 2.72, "asymmetry": 0.1, "isotope": "2H", "quadrupole_coupling_size_MHz": 0.188, "highest_NQR_line_MHz": 0.146}, "H12": {"Vzz_1e21_V_per_m2": 2.68, "asymmetry": 0.06, "isotope": "2H", "quadrupole_coupling_size_MHz": 0.185, "highest_NQR_line_MHz": 0.142}, "H13": {"Vzz_1e21_V_per_m2": 2.98, "asymmetry": 0.05, "isotope": "2H", "quadrupole_coupling_size_MHz": 0.206, "highest_NQR_line_MHz": 0.157}, "H14": {"Vzz_1e21_V_per_m2": 2.66, "asymmetry": 0.03, "isotope": "2H", "quadrupole_coupling_size_MHz": 0.184, "highest_NQR_line_MHz": 0.139}, "C1": {"Vzz_1e21_V_per_m2": -3.44, "asymmetry": 0.84}, "C2": {"Vzz_1e21_V_per_m2": 2.13, "asymmetry": 0.22}, "C3": {"Vzz_1e21_V_per_m2": 2.39, "asymmetry": 0.31}, "C4": {"Vzz_1e21_V_per_m2": 0.66, "asymmetry": 0.31}, "C5": {"Vzz_1e21_V_per_m2": 1.96, "asymmetry": 0.4}, "C6": {"Vzz_1e21_V_per_m2": 2.34, "asymmetry": 0.27}, "C7": {"Vzz_1e21_V_per_m2": 1.97, "asymmetry": 0.42}, "C8": {"Vzz_1e21_V_per_m2": 2.19, "asymmetry": 0.23}, "C9": {"Vzz_1e21_V_per_m2": 2.23, "asymmetry": 0.44}, "C10": {"Vzz_1e21_V_per_m2": 1.28, "asymmetry": 0.29}, "C11": {"Vzz_1e21_V_per_m2": 4.84, "asymmetry": 0.25}, "C12": {"Vzz_1e21_V_per_m2": -3.43, "asymmetry": 0.9}, "C13": {"Vzz_1e21_V_per_m2": 1.9, "asymmetry": 0.43}, "C14": {"Vzz_1e21_V_per_m2": 1.29, "asymmetry": 0.4}, "C15": {"Vzz_1e21_V_per_m2": 4.88, "asymmetry": 0.26}, "O1": {"Vzz_1e21_V_per_m2": -14.1, "asymmetry": 0.08, "Vzz_axis": "at 89° to its shortest bond (to C)", "isotope": "17O", "quadrupole_coupling_size_MHz": 8.73, "highest_NQR_line_MHz": 2.62}, "O2": {"Vzz_1e21_V_per_m2": 16.0, "asymmetry": 0.57, "Vzz_axis": "at 34° to its shortest bond (to C)", "isotope": "17O", "quadrupole_coupling_size_MHz": 9.9, "highest_NQR_line_MHz": 2.81}, "O3": {"Vzz_1e21_V_per_m2": -14.1, "asymmetry": 0.12, "Vzz_axis": "at 89° to its shortest bond (to C)", "isotope": "17O", "quadrupole_coupling_size_MHz": 8.76, "highest_NQR_line_MHz": 2.62}, "O4": {"Vzz_1e21_V_per_m2": 15.7, "asymmetry": 0.59, "Vzz_axis": "at 33° to its shortest bond (to C)", "isotope": "17O", "quadrupole_coupling_size_MHz": 9.69, "highest_NQR_line_MHz": 2.75}}}, "structure": {"cell": {"a": 6.989, "b": 19.58, "c": 9.064, "beta": 102.9}, "sites": [["Fe", "4a", -0.0021, 0.1362, -0.0019], ["H", "4a", 0.0184, 0.1496, 0.6912], ["H", "4a", 0.0555, 0.2626, 0.8618], ["H", "4a", 0.103, 0.3405, 0.346], ["H", "4a", 0.1817, 0.3401, 0.0617], ["H", "4a", 0.1853, 0.4219, 0.1465], ["H", "4a", 0.2161, 0.0471, 0.8604], ["H", "4a", 0.2375, 0.4706, 0.3801], ["H", "4a", 0.2834, 0.4111, 0.9845], ["H", "4a", 0.2473, 0.2727, 0.6019], ["H", "4a", 0.2736, 0.231, 0.1394], ["H", "4a", 0.3032, 0.0823, 0.6131], ["H", "4a", 0.3088, 0.1659, 0.5336], ["H", "4a", 0.4702, 0.4821, 0.6598], ["H", "4a", 0.4569, 0.0337, 0.4178], ["C", "4a", 0.0215, 0.1495, 0.3285], ["C", "4a", 0.1022, 0.1536, 0.8064], ["C", "4a", 0.122, 0.2137, 0.8971], ["C", "4a", 0.1669, 0.3948, 0.0391], ["C", "4a", 0.2058, 0.0996, 0.8945], ["C", "4a", 0.1959, 0.3624, 0.4461], ["C", "4a", 0.2373, 0.1975, 0.0424], ["C", "4a", 0.2668, 0.4309, 0.465], ["C", "4a", 0.2724, 0.3259, 0.5816], ["C", "4a", 0.2918, 0.1268, 0.0412], ["C", "4a", 0.3016, 0.1112, 0.5105], ["C", "4a", 0.3907, 0.0861, 0.1711], ["C", "4a", 0.3888, 0.4373, 0.6125], ["C", "4a", 0.3917, 0.372, 0.6862], ["C", "4a", 0.4687, 0.0882, 0.4412], ["O", "4a", 0.04, 0.2078, 0.3745], ["O", "4a", 0.1215, 0.0956, 0.4032], ["O", "4a", 0.4216, 0.0252, 0.1675], ["O", "4a", 0.4404, 0.1244, 0.2979]], "relaxed_in": "r²SCAN+rVV10", "starting_structure": "a measured one from the Crystallography Open Database"}, "ground_state": {"method": "r²SCAN+rVV10", "program": "dft", "energy_above_hull_meV_per_atom": 222, "magnetic_order": "none"}, "notes_on_the_results": {"notes": ["By Löwdin's projections, O2's p orbital along the axis of Vzz holds 1.27 electrons, and the two across it 1.72 each on average; O3's p orbital along the axis of Vzz holds 1.81 electrons, and the two across it 1.48 each on average; O4's p orbital along the axis of Vzz holds 1.28 electrons, and the two across it 1.72 each on average. These counts move charge from anions to cations, so they compare only between sites with like neighbours, and to about 0.03 electron. In our tests such counts followed large changes of a gradient, but not always those of about 10%.", "Where the asymmetry is near 1, Vzz's sign and axis say little.", "The remaining notes are on the crystal's structure and ground state.", "Its volume ends 7% smaller than in the measured structure from which it began. The calculation leaves out thermal and zero-point expansion."]}, "run_times": {"this_property": ["r²SCAN+rVV10 single point with electric field gradients (68 atoms, 60 k-points): 24 s on 16 vCPUs (AMD EPYC).", "r²SCAN+rVV10 single point (68 atoms, 60 k-points): 1.9 min on 16 vCPUs (Intel Xeon).", "Together these used 36 vCPU-minutes."]}}